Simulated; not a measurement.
{"fragment": "SiH2Cl2", "formula": "SiH2Cl2", "face": "NiSi₂(111)", "about": "Part of a network of reactions for the thermal atomic layer deposition of NiSi2 on itself. The slab was cut from the crystal at rev-vdW-DF2's lattice (a = 5.437 Å), and is 10.9 Å thick, with its lowest 50% of atoms held and Si outermost. In rev-vdW-DF2 it had the lowest surface energy of 18 endings of 9 low-index faces that aren't polar, each in its smallest cell, at chemical potentials midway between those of the film's equilibria with its two neighbouring solids. In rev-vdW-DF2's tests of this slab with Cl, CO and an adatom, a finer k-mesh than the energies' moved an energy of adsorption by up to 0.02 eV (2.5%), a wider cell (where the site was the same) by 0.009 eV (1.1%), and more held layers by 0.01 eV (1.2%), where the percentages are of those energies' mean size.", "method": "Plane-wave PAW DFT. rev-vdW-DF2 made the structures and vibrations, from starts that learned potentials proposed, and r²SCAN+rVV10, optB88-vdW and RPBE are single points on those structures. optB88-vdW is close kin to rev-vdW-DF2, so their agreement shows little, and RPBE has no dispersion, so it binds large fragments too weakly. A star marks what is adsorbed. Each fragment is alone in its cell on a clean face, where a film that grows is crowded and rough. Energies are electronic, with no zero-point energy unless they say so. The slab is Ni36Si72, with its lowest 54 atoms held, in a cell of 1.15 nm² by 30 Å, with a dipole correction. Its k-mesh is 2×2 shifted for structures and 3×3 shifted for energies, which are extrapolated from a Gaussian smearing of 0.2 eV. Each energy had a search for lower electronic states. rev-vdW-DF2's also tested for a magnet, and the other methods have spin only where it found one. Free molecules and solids were relaxed in rev-vdW-DF2 too, in cells and meshes of their own, and each method has one cutoff for them and the slab. Atoms count as bonded within 1.22 times the sum of their covalent radii plus 0.1 Å, and hollows of different stacking aren't told apart. Wavenumbers are with the slab held still, so by the reduced mass the stretch of a bond to one of its atoms is too low, by up to about half where that atom is much the lighter.", "search": "The learned potential PET-MAD relaxed 112 starts, which were made by bringing the free molecule down onto the face, so a form that lies behind a barrier isn't among them. It then tried 64 changes to the lowest. Another learned potential relaxed 144 more starts. DFT relaxed 5 of the proposed structures.", "known_errors": ["Against 9 binding energies of H, O and small molecules on Ru, Rh and Ir, derived from measurements, the mean absolute error was 0.33 eV (29% of the mean size) in rev-vdW-DF2, 0.49 (43%) in r²SCAN+rVV10, 0.33 (29%) in optB88-vdW and 0.29 (25%) in RPBE. In rev-vdW-DF2, all of them were too strong. RPBE's error is mostly that of NH₃ and two alkanes, which it binds too weakly or not at all. In rev-vdW-DF2, 7 differences between them of over 0.2 eV (0.61 on average) were 25% off, and 100% had the right sign. So rev-vdW-DF2 missed our pass mark (0.2 eV and 25%, with differences under 50% off and 85% right in sign). Trends between faces are barely tested. No measured case had a halogen, a precursor or a large ligand, or was on Mo or a compound.", "A random 75 early fragments were searched again, about three times as hard and from another seed. In rev-vdW-DF2 that found a state over 0.1 eV lower (3% of a mean formation energy) in 6 of them, by at most 0.8 eV. The larger ones among them had had about 50 to 65 starts on PET-MAD, where later ones have 112."], "adsorption_energy_eV": {"reaction": "SiH2Cl2(g) → SiH2Cl2*", "rev-vdW-DF2": -0.36, "r²SCAN+rVV10": -0.37, "optB88-vdW": -0.45, "RPBE": 0.19, "range": "0.64 eV, 187% of their mean size (0.09 eV without RPBE)", "signs": "differ, but only by RPBE's"}, "formation_energy_eV": {"reaction": "2 HCl(g) + SiH4(g) → SiH2Cl2* + 2 H2(g)", "rev-vdW-DF2": -1.95, "r²SCAN+rVV10": -2.03, "optB88-vdW": -2.09, "RPBE": -1.23, "range": "0.86 eV, 47% of their mean size (0.14 eV without RPBE)", "signs": "agree"}, "desorption": {"about": "Whole, by detailed balance with an ideal gas, assuming that every collision sticks with no barrier, on 15 sites a nm². It may react sooner. The adsorbate's atoms vibrate harmonically on a rigid slab, with imaginary modes and those under 50 cm⁻¹ raised to that, which understates the entropy of what is loosely bound.", "°C": [200, 300, 400], "rev-vdW-DF2_zero_point_change_on_adsorbing_eV": 0.02, "free_energy_of_adsorption_at_10_Pa_eV": {"rev-vdW-DF2": [0.8, 1.03, 1.25], "r²SCAN+rVV10": [0.79, 1.02, 1.24], "optB88-vdW": [0.71, 0.94, 1.16]}, "log10_rate_constant_per_s": {"rev-vdW-DF2": [12.5, 12.9, 13.2], "r²SCAN+rVV10": [12.4, 12.8, 13.1], "optB88-vdW": [11.5, 12.1, 12.5], "range": [1.0, 0.8, 0.7]}, "unbound_at_this_structure_or_too_weakly_bound_for_a_rate_in": ["RPBE"]}, "in_rev-vdW-DF2": {"bonded": "no bond to the slab", "bonds_to_the_slab_Å": "none, and the nearest contact is 3.32 Å", "own_bonds_Å": {"Cl1–Si2": 2.06, "Si2–H3": 1.48, "Si2–H4": 1.48, "Si2–Cl5": 2.06}, "bader_charge_e": -0.04, "bader_charges_e": {"Cl1": -0.76, "Si2": 2.74, "H3": -0.64, "H4": -0.63, "Cl5": -0.76}, "work_function_eV": {"clean": 4.74, "with_it": 4.54}, "largest_move_of_a_slab_atom_Å": 0.01, "wavenumbers_cm-1": "19 20 24 43 47 81 177 496 547 567 679 828 912 2184 2212", "poses_and_their_eV_above_it_on_the_structures_mesh": [["no bond to the slab", 0.0], ["no bond to the slab", 0.02]], "structure_Å": "Cl1 0.00 0.00 3.20; Si2 0.13 2.02 3.60; H3 1.16 2.61 2.71; H4 0.43 2.18 5.04; Cl5 -1.67 2.93 3.21"}, "run_times": ["a search for a fragment's poses with the learned potential PET-MAD (113 atoms): 754 s on 16 vCPUs (AMD EPYC).", "relaxations with a learned potential, and not DFT (113 atoms): 21 s on one shared H100.", "rev-vdW-DF2 relaxation of a slab, 6 runs (108 to 113 atoms): 33 to 293 s each on 16 vCPUs (AMD EPYC, Intel Xeon).", "rev-vdW-DF2 single point on a slab, with a search for lower electronic states, 3 runs (108 to 113 atoms): 26 to 458 s each on 16 vCPUs (AMD EPYC).", "r²SCAN+rVV10 single point on a slab, with a search for lower electronic states, 2 runs (108 to 113 atoms): 154 to 239 s each on 16 vCPUs (AMD EPYC).", "optB88-vdW single point on a slab, with a search for lower electronic states, 2 runs (108 to 113 atoms): 47 to 90 s each on 16 vCPUs (AMD EPYC).", "RPBE single point on a slab, with a search for lower electronic states, 2 runs (108 to 113 atoms): 34 to 68 s each on 16 vCPUs (AMD EPYC).", "rev-vdW-DF2 force constants of an adsorbate by finite differences in the DFT code (113 atoms): 765 s on 16 vCPUs (AMD EPYC)."]}